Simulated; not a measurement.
{"formula": "SrLa2Pd4As4", "space_group": "Pmmm", "property": "electric field gradients and quadrupole couplings", "method": {"name": "r²SCAN", "program": "dft", "known_error": "In our tests on 74 crystals, 83 quadrupole couplings of various elements lay typically 10% from the measured ones, and within 25% four times in five, though small ones can be far off."}, "notes": ["The gradients are for atoms at rest. Vzz is the tensor's principal value of largest size. A coupling is the size of eQVzz/h, for the isotope's tabulated quadrupole moment Q (Stone, IAEA, INDC(NDS)-0833, 2021). A site's number counts its element's sites in the structure's order."], "caution": "Some of these results are doubtful; see the notes after them.", "structure": {"cell": {"a": 4.209, "b": 4.336, "c": 12.824}, "sites": [["Sr", "1a", 0, 0, 0], ["La", "2r", 0, 0.5, 0.2976], ["Pd", "1c", 0, 0, 0.5], ["Pd", "1h", 0.5, 0.5, 0.5], ["Pd", "2s", 0.5, 0, 0.1917], ["As", "2s", 0.5, 0, 0.3838], ["As", "2t", 0.5, 0.5, 0.1013]], "relaxed_in": "r²SCAN", "starting_structure": "a calculated one, made by putting other elements into a structure from the Materials Project or the Crystallography Open Database and relaxing it with the learned potential PET-OMat"}, "values": {"sites": {"Sr": {"Vzz_1e21_V_per_m2": 1.62, "asymmetry": 0.05, "isotope": "87Sr", "quadrupole_coupling_size_MHz": 12.0, "highest_NQR_line_MHz": 1.99}, "La": {"Vzz_1e21_V_per_m2": 2.26, "asymmetry": 0.17, "isotope": "139La", "quadrupole_coupling_size_MHz": 11.3, "highest_NQR_line_MHz": 2.41}, "Pd1": {"Vzz_1e21_V_per_m2": null}, "Pd2": {"Vzz_1e21_V_per_m2": null}, "Pd3": {"Vzz_1e21_V_per_m2": null}, "As1": {"Vzz_1e21_V_per_m2": 5.2, "asymmetry": 0.31, "Vzz_axis": "along c (towards a neighbouring Pd)", "isotope": "75As", "quadrupole_coupling_size_MHz": 39.1, "highest_NQR_line_MHz": 19.9}, "As2": {"Vzz_1e21_V_per_m2": 22.5, "asymmetry": 0.35, "Vzz_axis": "along c (towards a neighbouring As)", "isotope": "75As", "quadrupole_coupling_size_MHz": 169, "highest_NQR_line_MHz": 86.2}}}, "ground_state": {"method": "r²SCAN", "program": "dft", "energy_above_hull_meV_per_atom": 18, "magnetic_order": "none"}, "notes_on_the_results": {"notes": ["In 10²¹ V/m², Vzz comes out as +2.91 (asymmetry 0.44) at Pd1, +2.47 (asymmetry 0.92) at Pd2 and +14.6 (asymmetry 0.24) at Pd3. That isn't given as a value, since it's what is left of large parts that cancel, on which our codes have disagreed.", "By Löwdin's projections, As1's p orbital along the axis of Vzz holds 1.18 electrons, and the two across it 1.27 each on average; As2's p orbital along the axis of Vzz holds 1.00 electrons, and the two across it 1.38 each on average. These counts move charge from anions to cations, so they compare only between sites with like neighbours, and to about 0.03 electron. In our tests such counts followed large changes of a gradient, but not always those of about 10%.", "At Sr and La, a coarser mesh of k-points may change the gradient by up to a quarter, or by 0.04 × 10²¹ V/m² where it is small.", "Where the asymmetry is near 1, Vzz's sign and axis say little."]}, "run_times": {"this_property": ["r²SCAN single point with electric field gradients (11 atoms, 864 k-points): 24 s on 16 vCPUs (AMD EPYC).", "r²SCAN single point with electric field gradients (11 atoms, 378 k-points): 31 s on 4 vCPUs (AMD EPYC).", "r²SCAN single point (11 atoms, 378 k-points): 50 s on 4 vCPUs (AMD EPYC).", "Together these used 12 vCPU-minutes."]}}